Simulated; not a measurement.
{"formula": "Y3Cu2Ag3", "space_group": "P-62m", "property": "optical response and colour of a metal", "method": {"name": "r²SCAN", "program": "dft", "known_error": "In our tests on 21 metals, its reflectance near 633 nm missed the measured one by 4 percentage points in the median, but by 19 to 28 in copper, TiN and AuAl₂, and in an earlier test by 38 in VN."}, "notes": ["The spectrum is that of independent particles, without local fields or spin–orbit coupling. The free electrons' damping isn't calculated, but taken as 0.1 eV. The transitions between bands are smeared by 0.1 eV, and their lifetimes, which would smooth peaks and dips, are left out.", "A reflectance is a flat surface's at normal incidence, and the colour is that of its mirror reflection in daylight. They and ε are means over polarisations. The film is free-standing and has that mean ε, and the sunlight is AM1.5G. The sphere is far smaller than the wavelength, and a value for a range is a mean over photon energy.", "r²SCAN puts the filled d bands of Cu and Ag too high, so any transitions from them begin too low, in a true metal by some tenths of an eV.", "The lowest plasmon is taken as the first energy at which ε₁ rises through zero with an ε₂ under 2, or under 5 if that zero is sharp. The strongest peak of energy loss can lie far higher. Over 8 eV ε₁ often grazes zero, so the plasmon can be many eV wide, and another zero could have counted. Its energy hasn't been tested against measurement."], "structure": {"cell": {"a": 7.229, "c": 3.723}, "sites": [["Y", "3f", 0.4022, 0, 0], ["Cu", "2d", "1/3", "2/3", 0.5], ["Ag", "3g", 0.7632, 0, 0.5]], "relaxed_in": "r²SCAN", "starting_structure": "a calculated one from the Alexandria database"}, "values": {"unscreened_plasma_energy_of_free_electrons_eV": 3.33, "least_unscreened_plasma_energy_over_polarisations_eV": 3.14, "polarisation_of_plasmon_and_onset": "along c", "lowest_plasmon_eV": 11.45, "interband_onset_eV": null, "reflectance_percent": {"450 nm": 48, "550 nm": 48, "633 nm": 54, "650 nm": 54}, "permittivity_at_633_nm": {"ε1": -4.2, "ε2": 11}, "interband_ε2": {"0.5 eV": 106, "0.75 eV": 60, "1 eV": 40, "1.25 eV": 24, "1.5 eV": 12, "2 eV": 11, "3 eV": 7.8, "5 eV": 5.1}, "plasmonic_quality_−ε1/ε2_at_633_nm": 0.38, "colour_CIELAB": {"L*": 76, "a*": 3, "b*": 1, "C*": 3}, "sunlight_absorbed_by_an_opaque_piece_percent": 36, "daylight_through_a_10_nm_film_percent": 38, "width_of_hyperbolic_range_eV": 0.0, "absorption_of_a_small_sphere_in_water_um2_per_um3": {"400 to 700 nm": 27, "700 to 1350 nm": 5.9}, "mean_interband_ε2_from_800_to_2500_nm": 44}, "ground_state": {"method": "r²SCAN", "program": "dft", "energy_above_hull_meV_per_atom": 40, "magnetic_order": "none"}, "notes_on_the_results": {"notes": ["The free electrons' plasma energy is 3.33 eV (3.1 across c and 3.7 along c). The plasmon is given for light polarised along c, where the crystal conducts best. That polarisation's ε₁ first rises through zero at 3.29 eV, but with an ε₂ of 6.1 that is too damped to count as a plasmon. The lowest zero that is sharp, or has little loss, is the plasmon at 11.45 eV.", "Up to 8 eV, the mean ε₂ of the transitions between bands has a local peak of 6.3 at 5.8 eV. For light polarised along c, the ε₂ of the transitions between bands is already over 1 at 0.3 eV, the lowest energy that is looked at, so no onset is given. A clear window, in which it stays under 1 just above the plasmon, is looked for only where the plasmon lies under 5 eV.", "At 633 nm, depending on the polarisation, it reflects 53% across c and 56% along c, a contrast of 3 points.", "Between 0.5 and 5 eV, a small sphere of it in water absorbs with its most prominent peak at 4.40 eV, where its cross-section for each volume is 76 μm² per μm³ and ε is −2.1 + 5.4i for the polarisation that absorbs most. The sphere's plasmon needs ε₁ near −3.5 and a small ε₂.", "From 4.50 eV to 5.09 eV, ε₁ is negative for one polarisation and positive for another, and that is the widest of several such stretches. But to count as hyperbolic it has to be larger in size than ε₂ in both, and no such range is 0.05 eV wide. Within that stretch it comes nearest at 4.72 eV, where ε is 0.86 + 4.5i across c and −0.96 + 4.9i along c."]}, "run_times": {"this_property": ["r²SCAN single point with independent-particle optics (8 atoms, 432 k-points, 130 bands, k·p interpolation between the k-points): 86 s on 4 vCPUs (AMD EPYC)."]}}